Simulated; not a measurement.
{"formula": "Zr7Ag", "space_group": "Fm-3m", "property": "optical response and colour of a metal", "method": {"name": "r²SCAN", "program": "dft", "known_error": "In our tests on 21 metals, its reflectance near 633 nm missed the measured one by 4 percentage points in the median, but by 19 to 28 in copper, TiN and AuAl₂, and in an earlier test by 38 in VN."}, "notes": ["The spectrum is that of independent particles, without local fields or spin–orbit coupling. The free electrons' damping isn't calculated, but taken as 0.1 eV. The transitions between bands are smeared by 0.1 eV, and their lifetimes, which would smooth peaks and dips, are left out.", "A reflectance is a flat surface's at normal incidence, and the colour is that of its mirror reflection in daylight. They and ε are means over polarisations. The film is free-standing and has that mean ε, and the sunlight is AM1.5G. The sphere is far smaller than the wavelength, and a value for a range is a mean over photon energy.", "The lowest plasmon is taken as the first energy at which ε₁ rises through zero with an ε₂ under 2, or under 5 if that zero is sharp. The strongest peak of energy loss can lie far higher. Over 8 eV ε₁ often grazes zero, so the plasmon can be many eV wide, and another zero could have counted. Its energy hasn't been tested against measurement."], "values": {"unscreened_plasma_energy_of_free_electrons_eV": 4.34, "lowest_plasmon_eV": 15.85, "interband_onset_eV": null, "reflectance_percent": {"450 nm": 53, "550 nm": 55, "633 nm": 67, "650 nm": 69}, "permittivity_at_633_nm": {"ε1": -11, "ε2": 15}, "interband_ε2": {"0.5 eV": 114, "0.75 eV": 67, "1 eV": 46, "1.25 eV": 40, "1.5 eV": 30, "2 eV": 14, "3 eV": 14, "5 eV": 6.0}, "plasmonic_quality_−ε1/ε2_at_633_nm": 0.75, "colour_CIELAB": {"L*": 80, "a*": 5, "b*": 4, "C*": 7}, "sunlight_absorbed_by_an_opaque_piece_percent": 32, "daylight_through_a_10_nm_film_percent": 28, "absorption_of_a_small_sphere_in_water_um2_per_um3": {"400 to 700 nm": 17, "700 to 1350 nm": 3.5}, "mean_interband_ε2_from_800_to_2500_nm": 54}, "structure": {"cell": {"a": 8.95}, "sites": [["Zr", "4a", 0, 0, 0], ["Zr", "24d", 0, 0.25, 0.25], ["Ag", "4b", 0.5, 0.5, 0.5]], "relaxed_in": "r²SCAN", "starting_structure": "a calculated one from the Alexandria database"}, "ground_state": {"method": "r²SCAN", "program": "dft", "energy_above_hull_meV_per_atom": 142, "magnetic_order": "none"}, "notes_on_the_results": {"notes": ["With the transitions between bands, the lowest plasmon lies at 15.85 eV, where the mean ε₁ rises through zero and ε₂, with the free electrons' part, is 0.62.", "The mean ε₂ of the transitions between bands is already over 1 at 0.3 eV, the lowest energy that is looked at, so no onset is given. A clear window, in which it stays under 1 just above the plasmon, is looked for only where the plasmon lies under 5 eV.", "The absorption of a small sphere of it in water has no strong, clear peak between 0.5 and 5 eV, but rises to 89 μm² per μm³ by 5 eV. The sphere's plasmon needs ε₁ near −3.5 and a small ε₂."]}, "run_times": {"this_property": ["r²SCAN single point with independent-particle optics (8 atoms, 7×7×7 k-mesh, 141 bands, k·p interpolation between the k-points): 81 s on 4 vCPUs (Intel Xeon)."]}}